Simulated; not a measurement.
{"formula": "AgCo2F12", "space_group": "P-1", "property": "magnetocrystalline anisotropy and orbital moments", "method": {"name": "r²SCAN with spin–orbit coupling, by second variation with a local stand-in for r²SCAN's exchange–correlation kernel in the spins' response", "program": "dft", "known_error": "Our tests hardly cover such a crystal, and so don't give its error."}, "notes": ["These values belong to the calculated collinear order, which may well not be the real one, and another order would have others.", "Orbital moments are means over a site's atoms, within atomic spheres, in second variation, and positive where parallel to the atom's spin.", "The anisotropy field is 2K/M, the magnetic hardness is √(K/μ₀M²), and the bound on the energy product is for a coercivity as large as that field.", "With 4d and 5d ions we have set three insulators against measurements, whose sizes are uncertain by a factor of two or three. For SrRu₂O₆ and NaOsO₃ r²SCAN gave the measured easy axis, but a smaller size, by up to about five times, or fifteen with canting left out. For (NH₄)₂ReF₆, with rubidium standing in for its ammonium, it gave about twice the size that a powder's susceptibility suggests, and the other sign.", "The finest k-mesh has 720 points, with 107 empty bands and a smearing of 0.05 eV.", "The anisotropy is for 0 K, and includes the dipolar energy. We haven't tested the orbital moments against measurements.", "An element's sites are numbered as they come in the structure.", "The remaining notes are on the crystal's structure and ground state.", "r²SCAN+U+rVV10 can choose the wrong magnetic order, or give one to a crystal that really has none."], "caution": "Some of these results are doubtful; see the notes after them.", "values": {"anisotropy_constant_MJ_per_m3": 0.1, "anisotropy_energy_meV_per_magnetic_atom": 0.058, "easy_axis": "[0.02 0.97 1]", "hard_axis": "[1 −0.29 −0.01]", "direction_is_clear_of_the_known_error": null, "anisotropy_field_T": 0.45, "magnetic_hardness_parameter": 0.62, "bound_on_the_energy_product_kJ_per_m3": 67, "spin_magnetisation_T": 0.58, "orbital_moments_μB": {"spins along [0.02 0.97 1]": {"Ag": 0.048, "Co": 0.029, "F1": 0.005, "F3": 0.001, "F4": 0.0, "F5": 0.006}, "spins along [−0.26 1 −0.41]": {"Ag": 0.038, "Co": 0.03, "F1": 0.005, "F3": 0.005, "F4": 0.003, "F5": 0.001}}}, "structure": {"cell": {"a": 4.77, "b": 5.219, "c": 8.527, "alpha": 75.63, "beta": 89.27, "gamma": 62.56}, "sites": [["Ag", "1a", 0, 0, 0], ["Co", "2i", 0.2184, 0.5237, 0.7142], ["F", "2i", 0.1845, 0.2503, 0.2796], ["F", "2i", 0.1989, 0.2536, 0.9435], ["F", "2i", 0.1975, 0.261, 0.6302], ["F", "2i", 0.28, 0.741, 0.8748], ["F", "2i", 0.2974, 0.7469, 0.5526], ["F", "2i", 0.3514, 0.7173, 0.2037]], "relaxed_in": "r²SCAN+U+rVV10 (U = 2.3 eV on Co)", "starting_structure": "a guess, made by putting other elements into another crystal's structure, and relaxing or resizing it with learned potentials"}, "ground_state": {"method": "r²SCAN+U+rVV10", "program": "dft", "energy_above_hull_meV_per_atom": 49, "magnetic_order": "ferrimagnetic", "kind_of_order_is_decided_in_this_method": false}, "notes_on_the_results": {"notes": ["These values may be far off, even in sign, since it is an insulator whose Ag has 4 of one spin's d orbitals, and 3 of the other's, over 80% full.", "Spin–orbit coupling is added to the collinear state by second variation. In r²SCAN the spin moments within atomic spheres are Ag −0.27, Co 3.05, F1 0.37, F2 0.03, F3 0.40, F4 0.03, F5 0.41 μB. This calculation leaves out the U, so its moments and gap differ from the ground state's. The magnetic atoms are taken to be those of Co. Without spin–orbit coupling, and on a rough k-mesh, the gap is about 0.7 eV.", "The easiest direction comes out as [0.02 0.97 1]. Spins along [−0.26 1 −0.41] cost 0.058 meV per magnetic atom more, and along [1 −0.29 −0.01], the hardest, 0.149. The barrier between the first two is K = 0.103 MJ/m³. In our tests on insulators semilocal functionals have missed by as much as this K, so which direction is easiest is in some doubt.", "In meV per magnetic atom, the energy along [−0.26 1 −0.41] less that along [0.02 0.97 1] is made of +0.062 from spin–orbit coupling in second variation and −0.003 from the dipolar fields of every atom's moment, an anion's too (without a sample's shape). Half the change in each element's spin–orbit energy is Ag +0.011, Co +0.013, F +0.034. That splits what two elements cause together equally between them, and would add up to the first part if second order were exact.", "The remaining notes are on the crystal's structure and ground state.", "The magnetic order is undecided, since the lowest states are too close to rank with confidence.", "The gap depends on the order: in r²SCAN+U+rVV10 and on the same k-points, another state, with opposed spins and no net moment, has a gap that is 0.07 eV wider.", "The crystal has moments on Ag, which has no U, and in our tests on such compounds the gap in r²SCAN+U+rVV10 was typically a third of HSE06's."]}, "run_times": {"this_property": ["r²SCAN single point with force-theorem magnetic anisotropy, 2 runs (15 atoms, 90 k-points, spin-polarised): 44 s and 2.2 min (720-point k-mesh for the non-self-consistent bands) on 16 vCPUs (AMD EPYC).", "pymatgen, Ewald sums of magnetic dipoles: 1 s on 4 vCPUs (AMD EPYC).", "Together these used 48 vCPU-minutes."]}}